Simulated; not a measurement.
{"formula": "Au2Zn2Bi", "space_group": "I4/mmm", "property": "orbital make-up of the electronic states", "method": {"name": "r²SCAN, with Löwdin's projections of the states", "program": "our DFT code", "known_error": "In our tests on 61 crystals, our DFT code and VASP agreed within 0.05 eV on a centre and 1 point on a share nine times in ten, but another choice of orbitals often changes a share by 10 to 60% of itself, and typically moves a centre by 0.1 eV, or by 0.3 for an early metal's d and 0.7 for a metal's p."}, "notes": ["Our DFT code projects the states on free atoms' orbitals, made orthogonal by Löwdin's method, and our own script averages over energy, so counts and shares are approximate.", "A shell's centre is the mean energy of the middle 80% of its filled states, over all its element's atoms, and its marks are the means around their 10% and 90% points. Its count includes its share of the bonds, so a formally empty shell has one too.", "In our tests against measurement (in arXiv:1505.05245 and arXiv:2007.11150), r²SCAN put the d states of Zn and Cd 1.6 to 3.2 eV too high.", "Energies are from the Fermi level, and states are counted down to −12 eV, or −17 for Zn 3d, Bi 6s and Bi 6p. A shell may have gaps between its marks, so its centre is a mean and needn't be a level. Weight in a distant band can pull a mark far out, and the centre too.", "Densities of states are of both spins, and are converged to about 5%, except beside narrow peaks and in dips. Those at the Fermi level are averaged over about 0.1 eV, so beside a steep edge they take in its tail.", "These states are calculated without spin–orbit coupling, which would split Au 5d and Bi 6p."], "caution": "Some of these results are doubtful; see the notes after them.", "values": {"filled_shells": {"Au 5d": {"electrons_per_atom": 9.7, "centre_eV": -4.97, "lower_mark_eV": -6.6, "upper_mark_eV": -3.8}, "Zn 3d": {"electrons_per_atom": 10.0, "centre_eV": -7.6, "lower_mark_eV": -8.0, "upper_mark_eV": -6.7}, "Bi 6s": {"electrons_per_atom": 2.0, "centre_eV": -11.04, "lower_mark_eV": -12.3, "upper_mark_eV": -4.8}, "Bi 6p": {"electrons_per_atom": 3.5, "centre_eV": -3.13, "lower_mark_eV": -6.7, "upper_mark_eV": -0.4}}, "states_at_the_fermi_level_per_eV_per_atom": 0.35, "mean_states_per_eV_per_atom_in_ranges_from_the_fermi_level": {"−1.5 to 0 eV": 0.34, "−0.3 to 0 eV": 0.36, "0 to 0.3 eV": 0.37, "0 to 1.5 eV": 0.31}, "shares_at_the_fermi_level_percent": {"Bi 6p": 46, "Au 5d": 9, "Bi 6s": 1, "Zn 3d": 1, "the rest": 44}, "states_at_the_fermi_level_per_eV_per_atom_of_its_element": {"Au 5d": 0.076, "Zn 3d": 0.006, "Bi 6s": 0.013, "Bi 6p": 0.81}}, "structure": {"cell": {"a": 3.903, "c": 12.827}, "sites": [["Au", "4e", 0, 0, 0.3865], ["Zn", "4d", 0, 0.5, 0.25], ["Bi", "2a", 0, 0, 0]], "relaxed_in": "r²SCAN", "starting_structure": "a calculated one from the Alexandria database"}, "ground_state": {"method": "r²SCAN", "program": "our DFT code", "energy_above_hull_meV_per_atom": 82, "magnetic_order": "none"}, "notes_on_the_results": {"notes": ["Within 1.5 eV of the Fermi level the density of states, per eV and atom and averaged over about 0.1 eV, is highest (0.39) at +0.35 eV. Within 1.5 eV of the Fermi level it is lowest (0.24) at +1.10 eV.", "The rest of the states lies in shells that aren't named, such as most elements' outer s, or in no orbital, as between the atoms. At the Fermi level it is so large that the named shells are a poor description. Most metals' empty p shells aren't projected on, so their neighbours' counts and shares take in part of that weight."]}, "run_times": {"this_property": ["Our DFT code, r²SCAN single point with density of states (5 atoms, 10×10×10 k-mesh, 18×18×18 k-mesh for the density of states): 9 s on 16 vCPUs (AMD EPYC)."]}}